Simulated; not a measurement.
{"reaction": "TiCl3(OMe) → TiCl2(OMe) + Cl", "what": "Loss of Cl from trichloro(methoxo)titanium as a radical, in the gas", "ligands": {"OMe": "methoxo"}, "about": "Each species is calculated as one uncharged molecule in vacuum, in its lowest form found, whatever its form in a real solid, liquid or vapour. Molecules are chosen to fill series, and some have never been made.", "series": ["Loss of Cl from MCl3(OMe) as a radical, in the gas", "Loss of Cl from TiCl3Z as a radical, in the gas", "Loss of Cl from TiClₙ(OMe)₄₋ₙ as a radical, in the gas"], "method": {"program": "The DFT code, in Gaussian basis sets, with all electrons and scalar relativity (X2C).", "structures": "Shapes, conformers and spins were searched with the learned potential OrbMol-v2. The lowest few of each spin were then relaxed in PBE0-D3(BJ), which also gave the harmonic vibrations. That used x2c-TZVPPall on C and H, and the energies' basis on other atoms.", "energies": "Single points on those structures, each with a search for lower electronic states, in x2c-TZVPPall (quadruple zeta from K on) with added diffuse functions, and with no counterpoise correction. Open shells are unrestricted, and so is a singlet where that lowers it. Each species has the spin that is lowest in ωB97M-V, which is the main method. ωB97M(2) is a double hybrid. Its second-order term can fail badly for a partly filled d shell, above all in the first row.", "CCSD(T)": "On restricted Hartree–Fock orbitals, in x2c-TZVPPall, plus MP2's change on going to x2c-QZVPPall with added diffuse functions. Hf to Hg instead have cc-pwCVTZ-PP and cc-pwCVQZ-PP, with core potentials. The valence is correlated, with any shells just under it, and the rest is frozen. It isn't extrapolated to a complete basis.", "thermal_terms": "An ideal gas at 1 bar, of rigid rotors with PBE0-D3(BJ)'s unscaled harmonic vibrations. The entropy of modes under about 100 cm⁻¹ is damped by Grimme's formula. Only one conformer counts, so entropies and free energies of floppy molecules are rough. All the methods share these terms, and the spin–orbit shift.", "charges_and_bond_orders": "Intrinsic charges and spin populations come from the DFT code's own form of intrinsic atomic orbitals, and bond orders are Wiberg–Mayer indices in similar orbitals.", "spin_orbit_coupling": "Only degenerate radicals' first-order lowering is counted, from their PBE0 orbitals, or for a free atom from the DFT code's built-in PBE atom."}, "check_against_measurements": "On 30 measured transition metals' bond enthalpies (nearly all to F, Cl or methyl, and none of them to Zr or Hf), ωB97M-V is off by a mean of 18 kJ/mol (4.8%), and passes the marks that were set beforehand. Its changes between like molecules are 23% off, and 47 of the 49 clear ones have the right sign. The other methods' mean errors are PBE0-D3(BJ) 3.7%, r²SCAN-D4 6.2%, ωB97M(2) 5.3%, CCSD(T) 3.8% on 25. CCSD(T)'s leaves out 1 case with a free Cu atom or opposed spins, withheld by a rule made after this check showed that such values can be far off.", "check_of_the_search": "Of 139 random reactions that were searched again, with 2.5 times the effort and other random starts, 0 of 263 species and 2 of 32 saddles came out over 4 kJ/mol lower. The largest fall in a barrier was 41 kJ/mol (13%). The reaction enthalpies moved by a mean of 0.1 kJ/mol (0.04%). That leaves out 1 whose repeat hadn't ended.", "products_less_reactants": {"enthalpy_at_298_K_kJ_per_mol": {"ωB97M-V": 368.6, "PBE0-D3(BJ)": 383.9, "r²SCAN-D4": 417.0, "ωB97M(2)": 390.9, "CCSD(T)": 387.9}, "agreement": "The 5 values agree on its sign. They span 48 kJ/mol, or 13% of ωB97M-V's.", "its_parts_kJ_per_mol": {"ωB97M-V electronic energy": 375.0, "spin–orbit shift": -3.7, "PBE0-D3(BJ) zero-point energy": -5.4, "heating to 298 K": 2.6}, "PBE0-D3(BJ)_entropy_at_298_K_J_per_mol_K": 147, "ωB97M-V_Gibbs_energy_at_1_bar_kJ_per_mol": {"298 K": 325, "500 K": 295, "700 K": 265}, "D3(BJ)_dispersion's_part_of_PBE0's_value_kJ_per_mol": 8.7}, "the_broken_bond_in_PBE0-D3(BJ)": {"ligand": "Cl", "distances_Å": {"Ti–Cl": 2.189}, "bond_order": 0.99, "relaxed_force_constant_N_per_m": 247, "ligand's_intrinsic_charge_e": -0.36, "ligand's_Bader_charge_e": -0.57, "electronic_energy_to_part_the_unrelaxed_fragments_kJ_per_mol": 426, "their_relaxation_afterwards_kJ_per_mol": {"the rest": -36, "the ligand": 0}}, "ceilings_on_the_rate": {"method": "A rough ceiling, as no path was searched: the equilibrium constant, times the rate at which the two products would rejoin if every collision of hard spheres 5 Å across did so, and at most kT/h. A barrier to rejoining, a change of spin or the need to line up makes the real rate lower, perhaps by powers of ten. It's the forward rate alone, in the high-pressure limit, so a small molecule at a reactor's pressure can be far slower, and a surface far faster. The rates aren't checked against measurements, and an error of 10 kJ/mol changes one 8-fold at 300 °C. The methods share their entropies, whose error can be tenfold too, and isn't in the spread.", "200 °C": {"log10_of_the_rate_per_s": {"ωB97M-V": -23.1, "PBE0-D3(BJ)": -24.8, "r²SCAN-D4": -28.5, "ωB97M(2)": -25.6, "CCSD(T)": -25.3}, "spread_across_methods_in_powers_of_ten": 5.3, "in_ωB97M-V": {"set_by": "the products' parting", "ΔH_kJ_per_mol": 369, "log10_of_the_prefactor_of_exp(−ΔH/RT)_per_s": 17.6}}, "300 °C": {"log10_of_the_rate_per_s": {"ωB97M-V": -16.0, "PBE0-D3(BJ)": -17.4, "r²SCAN-D4": -20.5, "ωB97M(2)": -18.1, "CCSD(T)": -17.8}, "spread_across_methods_in_powers_of_ten": 4.4, "in_ωB97M-V": {"set_by": "the products' parting", "ΔH_kJ_per_mol": 369, "log10_of_the_prefactor_of_exp(−ΔH/RT)_per_s": 17.5}}, "400 °C": {"log10_of_the_rate_per_s": {"ωB97M-V": -11.1, "PBE0-D3(BJ)": -12.3, "r²SCAN-D4": -14.8, "ωB97M(2)": -12.8, "CCSD(T)": -12.6}, "spread_across_methods_in_powers_of_ten": 3.8, "in_ωB97M-V": {"set_by": "the products' parting", "ΔH_kJ_per_mol": 368, "log10_of_the_prefactor_of_exp(−ΔH/RT)_per_s": 17.5}}}, "species": [{"species": "TiCl3(OMe)", "name": "trichloro(methoxo)titanium", "formula": "CH3Cl3OTi", "spin": "singlet", "starts_relaxed": {"by the learned potential": 16, "by DFT, until clearly higher": 1}, "in_PBE0-D3(BJ)": {"bonds_to_the_centre": [{"ligand": "Cl", "count": 3, "distances_Å": {"Ti–Cl": 2.189}, "bond_order": 0.99, "relaxed_force_constant_N_per_m": 247, "ligand's_intrinsic_charge_e": -0.36}, {"ligand": "OMe", "count": 1, "distances_Å": {"Ti–O": 1.718}, "bond_order": 1.22, "relaxed_force_constant_N_per_m": 527, "ligand's_intrinsic_charge_e": -0.18}], "angles_degrees": {"Cl–Ti–Cl": [110], "Cl–Ti–O": [108, 109]}, "centre's_charge_e": {"intrinsic": 1.26, "Bader": 2.14}, "dipole_moment_D": 3.69, "highest_filled_level_eV": -9.08, "orbital_gap_eV": 6.19, "zero_point_energy_kJ_per_mol": 121.2, "entropy_at_298_K_J_per_mol_K": 402, "strongest_harmonic_infrared_bands_[cm⁻¹,km/mol]": [[495, 330], [644, 62], [1230, 517], [3041, 42], [3127, 21]], "atoms_Å": "Ti 0.000 0.000 0.000; Cl -1.334 -0.344 -1.701; Cl -0.525 1.867 1.014; Cl 2.083 0.056 -0.668; C -0.341 -2.379 1.978; O -0.184 -1.301 1.107; H 0.619 -2.883 2.107; H -0.694 -2.016 2.945; H -1.068 -3.079 1.563"}}, {"species": "TiCl2(OMe)", "name": "dichloro(methoxo)titanium", "formula": "CH3Cl2OTi", "spin": "doublet", "⟨S²⟩_in_ωB97M-V": 0.752, "starts_relaxed": {"by the learned potential": 24, "by DFT, until clearly higher": 5}, "in_PBE0-D3(BJ)": {"bonds_to_the_centre": [{"ligand": "Cl", "count": 2, "distances_Å": {"Ti–Cl": 2.219}, "bond_order": 0.89, "relaxed_force_constant_N_per_m": 225, "ligand's_intrinsic_charge_e": -0.46}, {"ligand": "OMe", "count": 1, "distances_Å": {"Ti–O": 1.748}, "bond_order": 1.13, "relaxed_force_constant_N_per_m": 477, "ligand's_intrinsic_charge_e": -0.29}], "angles_degrees": {"Cl–Ti–Cl": [122], "Cl–Ti–O": [119]}, "centre's_charge_e": {"intrinsic": 1.22, "Bader": 1.85}, "centre's_intrinsic_spin_population": 1.08, "dipole_moment_D": 3.57, "highest_filled_level_eV": -6.85, "orbital_gap_eV": 4.48, "zero_point_energy_kJ_per_mol": 115.8, "entropy_at_298_K_J_per_mol_K": 384, "strongest_harmonic_infrared_bands_[cm⁻¹,km/mol]": [[488, 180], [622, 96], [1228, 507], [3034, 60], [3115, 35]], "atoms_Å": "Ti 0.000 0.000 0.000; Cl -0.618 1.073 -1.842; Cl 2.046 -0.815 0.275; C -2.111 -0.372 2.296; O -1.169 -0.208 1.283; H -2.086 -1.399 2.666; H -3.112 -0.153 1.916; H -1.889 0.307 3.123"}}, {"species": "Cl", "name": "chlorine atom", "formula": "Cl", "smiles": "[Cl]", "spin": "doublet", "⟨S²⟩_in_ωB97M-V": 0.752}], "run_times": ["search over shapes, conformers and spins, with the learned potential OrbMol-v2, 2 runs (8 to 9 atoms): 21 to 24 s each on 4 vCPUs (AMD EPYC).", "PBE0-D3(BJ) relaxations and vibrations, in the DFT code, 3 runs (1 to 9 atoms): 5 to 1,064 s each on 4 vCPUs (AMD EPYC, Intel Xeon).", "single points in four functionals, with PBE0's charges and bond orders, in the DFT code, 3 runs (1 to 9 atoms): 7 to 151 s each on 4 vCPUs (AMD EPYC, Intel Xeon).", "CCSD(T) in a triple-zeta basis, and MP2 in a quadruple-zeta one, in the DFT code (9 atoms): 70 s on 16 vCPUs (AMD EPYC).", "CCSD(T) in a triple-zeta basis, and MP2 in a quadruple-zeta one, in the DFT code (8 atoms): 505 s on 8 vCPUs (AMD EPYC).", "CCSD(T) in a triple-zeta basis, and MP2 in a quadruple-zeta one, in the DFT code (1 atoms): 4 s on 4 vCPUs (AMD EPYC).", "PBE0-D3(BJ) single points of the two unrelaxed fragments, in the DFT code (8 atoms): 17 s on 4 vCPUs (AMD EPYC)."]}